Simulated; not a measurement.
{"formula": "Pr2Tl", "space_group": "Pmmn", "property": "surface energy and work function", "of": {"face": "(0 0 1)", "terminations": ["PrTl, with PrTl at 1.42 Å beneath it as cut", "2 Pr, with Pr at 1.32 Å beneath it as cut"]}, "method": {"name": "r²SCAN on a slab", "program": "our DFT code", "known_error": "In our r²SCAN tests on four faces of Fe and Ni, work functions were 0.25 to 1.0 eV too low, and Fe's mean surface energy matched measurement; other magnets' are untested."}, "notes": ["The slab was started in the crystal's magnetic order, and no other was tried at the face.", "The surface stress is rough: in our test on one face of a metal, it went from 0.8 to 1.9 N/m with the mesh and the thickness.", "The moments are sizes, for each element's outermost atoms, however deep those lie. Each is within a sphere whose radius is about 0.4 of its atom's shortest bond, so a change in that bond at the face changes the value by that alone.", "The cut breaks 20.2 Pr–Tl (3.16 to 3.86 Å) and 15.1 Pr–Pr (3.75 to 3.76 Å) bonds per nm², for the two new faces together.", "The slab's two sides differ, so its energy and stress are their means, and any pair of numbers is in the order of the terminations.", "The slab is bare and stoichiometric. A learned potential (PET-OMat) chose its cut and starting positions, from which r²SCAN relaxed it, with its middle held. A reconstruction may have been missed, and no other thickness was tried.", "The values leave out spin–orbit coupling.", "The remaining notes are on the crystal's structure and ground state.", "Pr is calculated as trivalent, with its 4f electrons held in the core, so their moment and levels are left out. Its PAW file is pslibrary's, regenerated with an added f projector that was set by agreement with VASP.", "The ground state's values with spin–orbit coupling are our DFT code's without it, plus the changes that VASP finds in r²SCAN, since our DFT code can't add it with our PAW files that hold 4f electrons in the core.", "r²SCAN can give a metal moments that are too large, or that the real one lacks, and can choose the wrong order."], "values": {"mean_surface_energy_J_per_m2": 0.97, "work_function_eV": [3.32, 2.8], "mean_tensile_surface_stress_averaged_over_directions_N_per_m": 0.7, "outer_atoms_move_out_from_slab_middle_A": [{"Tl": -0.1, "Pr": -0.04}, {"Pr": -0.22}], "moment_within_spheres_of_topmost_atoms_μB": [{"Pr": 0.02}, {"Pr": 0.04}], "their_moment_within_spheres_in_the_crystal_μB": [{"Pr": 0.16}, {"Pr": 0.33}]}, "structure": {"origin_choice": 2, "cell": {"a": 5.666, "b": 6.994, "c": 9.656}, "sites": [["Pr", "2a", 0.25, 0.25, 0.0733], ["Pr", "2b", 0.25, 0.75, 0.4009], ["Pr", "4e", 0.25, 0.5176, 0.736], ["Tl", "2a", 0.25, 0.25, 0.4157], ["Tl", "2b", 0.25, 0.75, 0.0739]], "relaxed_in": "r²SCAN", "starting_structure": "a calculated one from the Materials Project", "slab": {"atoms": 24, "thickness_A": 19.3, "surface_cell": {"a": 5.67, "b": 6.99, "gamma": 90.0}}}, "ground_state": {"method": "r²SCAN", "program": "our DFT code", "energy_above_hull_meV_per_atom": 0, "magnetic_order_without_4f_moments": "ferromagnetic"}, "notes_on_the_results": {"notes": ["Another cut of this face gives 0.91 J/m², as the mean of its two sides.", "Another cut of this face gives 0.94 J/m².", "The remaining notes are on the crystal's structure and ground state.", "The crystal's relaxation began in space group P6_3/mmc with 6 atoms in the primitive cell, and didn't keep that symmetry."]}, "run_times": {"this_property": ["The learned potential PET-OMat, first guess at the structure, which DFT may not use (24 atoms): 11 s on 4 vCPUs (AMD EPYC).", "The learned potential PET-OMat, screening and relaxations of candidate slabs, 3 runs (at most 96 atoms): from 1.7 min (1 face) to 6.2 min (14 faces) on 16 vCPUs (AMD EPYC), summing to 9.6 min.", "Our DFT code, r²SCAN relaxation in a fixed cell, 5 runs (spin-polarised, cell with vacuum): from 94 s (24 atoms, 42 k-points, 6 steps) to 6.2 min (48 atoms, 24 k-points, 5 steps) on 16 vCPUs (AMD EPYC), summing to 19 min.", "Our DFT code, r²SCAN single point, 9 runs (spin-polarised): from 1.8 min (24 atoms, 320 k-points) to 4.4 min (48 atoms, 40 k-points, cell with vacuum) on 16 vCPUs (AMD EPYC), summing to 22 min.", "Together these used 13 vCPU-hours.", "These runs were for 5 cuts of its faces together."]}}